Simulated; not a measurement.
{"formula": "TlNpH2F8", "space_group": "P-1", "property": "band gap", "method": {"name": "HSE06, without phonons or spin–orbit coupling", "program": "dft", "known_error": "We have no test on such magnets, and in our tests on four magnetic dioxides of actinides HSE06 missed the measured gap by 0.3 eV on average."}, "notes": ["The least direct gap is taken within one spin.", "Spin–orbit coupling, which is left out, splits a partly filled f shell, and may change this gap markedly.", "Coordinates of k are in the reciprocal axes of the conventional cell.", "The remaining notes are on the crystal's structure and ground state.", "A partly filled 5f shell has several states in r²SCAN, and a calculation can end in one that is up to 0.1 eV per atom above the lowest, with another gap and another ranking of the magnetic orders.", "The ground state's moments on neptunium are the spins alone, without the orbital moments that spin–orbit coupling brings. The real moments on neptunium, and their order, may be quite different, or they may vanish.", "r²SCAN puts the filled 5f levels of neptunium too high and the empty ones too low, so the real gap may be much wider than r²SCAN's, as it was by 1.5 to 2 eV in our tests of three dioxides.", "r²SCAN+rVV10 can choose the wrong magnetic order, or give one to a crystal that really has none."], "caution": "The crystal's structure or ground state is in some doubt; see the notes after the results.", "structure": {"cell": {"a": 4.786, "b": 4.749, "c": 8.264, "alpha": 99.02, "beta": 88.83, "gamma": 108.67}, "sites": [["Tl", "1a", 0, 0, 0], ["Np", "1b", 0, 0, 0.5], ["H", "2i", 0.4616, 0.658, 0.1888], ["F", "2i", 0.2413, 0.1972, 0.3172], ["F", "2i", 0.256, 0.7328, 0.5033], ["F", "2i", 0.2626, 0.2749, 0.7114], ["F", "2i", 0.3111, 0.6381, 0.1074]], "relaxed_in": "r²SCAN+rVV10", "starting_structure": "a calculated one from the Alexandria database"}, "values": {"band_gap_eV": 3.33, "gap_type": "indirect", "valence_top_at": "zone-boundary point k = (0, 0.5, −0.5)", "conduction_bottom_at": "Γ", "least_direct_gap_eV": 3.37, "least_direct_gap_at": "zone-boundary point k = (0, 0.5, −0.5)", "band_gap_with_spin_orbit_eV": null}, "ground_state": {"method": "r²SCAN+rVV10", "program": "dft", "energy_above_hull_meV_per_atom": 68, "band_gap_eV": 1.33, "band_gap_with_spin_orbit_eV": 1.17, "magnetic_order": "ferromagnetic", "kind_of_order_is_decided_in_this_method": false}, "notes_on_the_results": {"notes": ["Both edges belong to the majority spin.", "HSE06 with spin–orbit coupling isn't set up here for magnets. The change that the coupling makes in r²SCAN+rVV10 would leave a gap of 3.16 eV, but what it does to this partly filled shell there needn't hold in HSE06.", "The remaining notes are on the crystal's structure and ground state.", "The magnetic order is undecided, since the lowest states are too close to rank with confidence."]}, "run_times": {"this_property": ["HSE06 single point with band energies, 2 runs (12 atoms, 50 k-points, bands at 6 k-points, spin-polarised): 3.2 to 3.7 min each on 16 vCPUs.", "PBEsol+U single point, 2 runs (12 atoms, 18 k-points, spin-polarised): 5 to 12 s each on 4 vCPUs (AMD EPYC).", "PBEsol+U search for the lowest filling of the orbitals (12 atoms, 18 k-points, spin-polarised, light settings): 17 s on 4 vCPUs (AMD EPYC).", "Together these used 1.9 vCPU-hours."]}}